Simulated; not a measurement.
{"formula": "MoNi15Al4", "space_group": "P4/mmm", "property": "Bader charges", "method": {"name": "r²SCAN, with Bader's analysis of the density", "program": "our DFT code", "known_error": "In our tests on over 100 crystals, our DFT code's and VASP's mean charges of an element differed by 0.01 e in the median, and by about 0.3 e at most, in perchlorates, where our DFT code's match a calculation with all the electrons."}, "notes": ["Sites are numbered by element in the order of the structure's list, and are given only where an element's atoms differ by 0.05 e or more.", "A Bader charge is not an oxidation state: in a salt it's usually smaller, and in an alloy it also counts how the atoms share the space.", "Our own script averages the atoms' charges, and gives any maximum of the density on a bond between two like atoms of a non-metal or metalloid to those atoms.", "Electrons between the atoms, as in an electride, count as an atom's unless the density has a maximum there."], "caution": "The crystal's structure or ground state is in some doubt; see the notes after the results.", "values": {"mean_charges_e": {"Mo": 0.79, "Ni": -0.59, "Al": 2.02}, "charges_of_unlike_sites_e": {"Ni1": -0.26, "Ni2": -0.69, "Ni3": -0.69, "Ni4": -0.65, "Ni5": -0.41, "Ni6": -0.73}, "mean_basin_volumes_Å3": {"Mo": 12.5, "Ni": 12.6, "Al": 5.1}}, "structure": {"cell": {"a": 3.544, "c": 17.643}, "sites": [["Mo", "1a", 0, 0, 0], ["Ni", "1c", 0.5, 0.5, 0], ["Ni", "2e", 0, 0.5, 0.5], ["Ni", "2h", 0.5, 0.5, 0.2011], ["Ni", "2h", 0.5, 0.5, 0.4003], ["Ni", "4i", 0, 0.5, 0.1008], ["Ni", "4i", 0, 0.5, 0.3018], ["Al", "2g", 0, 0, 0.205], ["Al", "2g", 0, 0, 0.4009]], "relaxed_in": "r²SCAN", "starting_structure": "a calculated one from the Alexandria database"}, "ground_state": {"method": "r²SCAN", "program": "our DFT code", "energy_above_hull_meV_per_atom": 1, "magnetic_order": "ferromagnetic", "kind_of_order_is_decided_in_this_method": false}, "notes_on_the_results": {"notes": ["The remaining notes are on the crystal's structure and ground state.", "The magnetic order is undecided, since the lowest states are too close to rank with confidence. DFT often gives a metal weak moments that the real one lacks, so this one's may not be real."]}, "run_times": {"this_property": ["Our DFT code, r²SCAN single point with Bader charges (20 atoms, 968 k-points, spin-polarised): 81 s on 16 vCPUs (AMD EPYC)."]}}